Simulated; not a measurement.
{"step": "Al(N(CH3)2)2F* → Al(N(CH3)2)2* + F*", "face": "Ni₂Al₃(10-11)", "about": "Part of a network of reactions for the thermal atomic layer deposition of Ni2Al3 on itself. The slab was cut from the crystal at rev-vdW-DF2's lattice (a = 4.023, c = 4.895 Å), and is 8.5 Å thick, with its lowest 56% of atoms held and Al outermost. In rev-vdW-DF2 it had the lowest surface energy of 27 endings of 9 low-index faces that aren't polar, each in its smallest cell, at chemical potentials midway between those of the film's equilibria with its two neighbouring solids. In rev-vdW-DF2's tests of this slab with Cl, CO and an adatom, a finer k-mesh than the energies' moved an energy of adsorption by up to 0.01 eV (0.9%), a wider cell (where the site was the same) by 0.01 eV (0.9%), and more held layers by 0.04 eV (2.9%), where the percentages are of those energies' mean size.", "method": "Plane-wave PAW DFT in our DFT code. rev-vdW-DF2 made the structures and vibrations, from starts that learned potentials proposed, and r²SCAN+rVV10, optB88-vdW and RPBE are single points on those structures. optB88-vdW is close kin to rev-vdW-DF2, so their agreement shows little, and RPBE has no dispersion, so it binds large fragments too weakly. A star marks what is adsorbed. Each fragment is alone in its cell on a clean face, where a film that grows is crowded and rough. Energies are electronic, with no zero-point energy unless they say so. The slab is Al60Ni30, with its lowest 50 atoms held, in a cell of 1.21 nm² by 27.5 Å, with a dipole correction. Its k-mesh is 2×2 shifted for structures and 3×3 for energies, which are extrapolated from a Gaussian smearing of 0.2 eV. Each energy had a search for lower electronic states. rev-vdW-DF2's also tested for a magnet, and the other methods have spin only where it found one. Wavenumbers are with the slab held still, so by the reduced mass the stretch of a bond to one of its atoms is too low, by up to about half where that atom is much the lighter. Reactants and products are each at their lowest found, and apart, from runs that aren't among those timed here. Free molecules and solids were relaxed in rev-vdW-DF2 too, in cells and meshes of their own, and each method has one cutoff for them and the slab. Atoms count as bonded within 1.22 times the sum of their covalent radii plus 0.1 Å, and hollows of different stacking aren't told apart.", "search": "The learned potential PET-MAD began 18 scans and 40 guesses with the bonds half made, and refined the lowest, which it also tried at 24 other places. Another learned potential climbed from 32 copies of the lowest tops. DFT tried 4 of the lowest paths, and a lower one may exist. Moves between sites and conformers are taken to be faster than the step. One calculator jumped between all these structures, which is the likely cause of any warning on its trajectory's energy.", "known_errors": ["Against 15 barriers of small molecules on Ru, Rh, Ir and NiAl, derived from measurements (three are those of functionals that match molecular beams, one of them RPBE), the mean absolute error was 0.41 eV (46% of the mean size) in rev-vdW-DF2, 0.50 (55%) in r²SCAN+rVV10, 0.35 (39%) in optB88-vdW and 0.16 (18%) in RPBE. On average rev-vdW-DF2 put the 7 from the gas 0.56 eV (77%) too low, the 5 splittings on the surface 0.29 eV (31%) too low and the 3 recombinations 0.28 eV (22%) too high. In rev-vdW-DF2, 29 differences between them of over 0.2 eV (0.87 on average) were 58% off, and 86% had the right sign. So rev-vdW-DF2 missed our pass mark (0.2 eV and 25%, with differences under 50% off and 85% right in sign). RPBE met it. Trends between faces are barely tested. No measured case had a halogen, a precursor or a large ligand, or was on Mo or a silicide.", "In all 26 whole reactions that were checked against tabulated enthalpies (of metal halides, carbonyls and RuO₄), all four methods put the way from the gaseous precursor to the film too far uphill, by a mean 1.6 to 1.9 eV a molecule (47% to 57% of the mean size). Their spread doesn't show this error, and how it's shared among the steps is unknown.", "A random 162 steps were searched again on PET-MAD alone, about three times as hard and from another seed. In rev-vdW-DF2 its top was over 0.1 eV lower (about 14% of a typical barrier) in 24, and that much higher in 11. Only 10 of the lower ones were converged saddles that lead to the products, and those were at most 0.5 eV lower.", "As a test of the program alone, VASP made r²SCAN+rVV10 single points on the same structures for 1099 steps of smaller fragments without spin. Its barriers differed from our DFT code's by a mean 0.004 eV (0.6% of their mean size), and by at most 0.03."], "outcome": "The top is a saddle that was converged on DFT's forces, with a negative curvature along its mode. DFT relaxations from its two sides gave the structures before and after it. Those could stop at 0.05 eV/Å, so either may be a shelf and no true minimum.", "top_above_the_reactants_eV": {"rev-vdW-DF2": 1.19, "r²SCAN+rVV10": 1.26, "optB88-vdW": 1.23, "RPBE": 1.21, "range": "0.07 eV, 6% of their mean size (0.07 eV without RPBE)"}, "top_above_the_free_molecule_eV": {"rev-vdW-DF2": -2.15, "r²SCAN+rVV10": -2.31, "optB88-vdW": -2.21, "RPBE": -0.72, "range": "1.59 eV, 86% of their mean size (0.16 eV without RPBE)", "signs": "agree"}, "reaction_energy_eV": {"rev-vdW-DF2": 0.48, "r²SCAN+rVV10": 0.46, "optB88-vdW": 0.56, "RPBE": 0.46, "range": "0.10 eV, 20% of their mean size (0.10 eV without RPBE)", "signs": "agree"}, "rates": {"about": "By transition-state theory, at kT/h over the highest in free energy of the top and the two sides, with no tunnelling, diffusion or count of equivalent paths. Where two fragments meet, a constant is per site, and is to be multiplied by both coverages. The adsorbate's atoms vibrate harmonically on a rigid slab, with imaginary modes and those under 50 cm⁻¹ raised to that, which understates the entropy of what is loosely bound.", "°C": [200, 300, 400], "forward": {"rev-vdW-DF2_zero_point_change_to_the_top_eV": -0.02, "rev-vdW-DF2_prefactor_over_the_top_at_300_°C_per_s": "4.0e+12", "log10_rate_constant_per_s": {"rev-vdW-DF2": [0.1, 2.3, 3.9], "r²SCAN+rVV10": [-0.6, 1.7, 3.4], "optB88-vdW": [-0.3, 2.0, 3.6], "RPBE": [-0.1, 2.2, 3.7], "range": [0.7, 0.6, 0.5], "range_without_RPBE": [0.7, 0.6, 0.5]}}, "backward": {"rev-vdW-DF2_zero_point_change_to_the_top_eV": 0.01, "rev-vdW-DF2_prefactor_over_the_top_at_300_°C_per_s": "4.1e+12", "log10_rate_constant_per_s": {"rev-vdW-DF2": [4.9, 6.3, 7.2], "r²SCAN+rVV10": [4.0, 5.5, 6.6], "optB88-vdW": [5.3, 6.6, 7.5], "RPBE": [4.5, 5.9, 6.9], "range": [1.3, 1.1, 0.9], "range_without_RPBE": [1.3, 1.1, 0.9]}}, "from_the_gas": {"about": "Of an ideal gas that is trapped at every collision, and then either leaves or takes this step, on 15 sites a nm².", "collisions_per_site_and_s_at_10_Pa": [7000.0, 6300.0, 5800.0], "log10_chance_per_collision": {"rev-vdW-DF2": [0.0, 0.0, 0.0], "r²SCAN+rVV10": [0.0, 0.0, 0.0], "optB88-vdW": [0.0, 0.0, 0.0], "RPBE": [-0.5, -1.5, -2.3], "range": [0.5, 1.5, 2.3], "range_without_RPBE": [0.0, 0.0, 0.0]}}}, "in_rev-vdW-DF2": {"apart": {"Al(N(CH3)2)2F*": "Al to 3 Al; N to 1 Al (×2)", "Al(N(CH3)2)2*": "Al to 3 Al and 1 Ni; N to 1 Al (×2)", "F*": "F to 2 Al"}, "along_the_path": {"before": {"eV_against_the_top_on_the_structures_mesh": -0.52, "parting_Al1–F20_Å": 1.88, "bonded": "Al to 4 Al and 1 Ni; N to 1 Al (×2); F to 1 Al"}, "top": {"eV_against_the_top_on_the_structures_mesh": 0.0, "parting_Al1–F20_Å": 3.33, "bonded": "Al to 4 Al and 1 Ni; N to 1 Al (×2); F to 1 Al"}, "after": {"eV_against_the_top_on_the_structures_mesh": -0.44, "parting_Al1–F20_Å": 4.57, "bonded": "Al to 4 Al and 1 Ni; N to 1 Al (×2); F to 1 Al"}}, "at_the_top": {"bonds_to_the_slab_Å": {"Al1–Al(s)": [2.45, 2.66, 2.77, 3.0], "Al1–Ni(s)": [2.57], "N6–Al(s)": [2.15], "N15–Al(s)": [2.12], "F20–Al(s)": [1.79]}, "own_bonds_Å": {"Al1–N6": 1.93, "C2–N6": 1.48, "N6–C7": 1.48, "Al1–N15": 1.93, "C11–N15": 1.48, "N15–C16": 1.48}, "bader_charge_e": "not given, as its basins were doubtful", "work_function_eV": {"clean": 3.87, "with_it": 3.24}, "d_band_centre_of_the_bonded_atoms_when_clean_eV": -2.17, "largest_move_of_a_slab_atom_Å": 0.39, "wavenumbers_cm-1": "82i 103 109 112 123 137 152 175 181 199 213 229 238 249 265 275 282 352 385 411 427 433 511 570 891 894 1012 1013 1074 1076 1091 1092 1130 1133 1206 1208 1379 1381 1409 1412 1415 1420 1433 1436 1437 1445 1451 1454 2882 2885 2891 2897 2936 2939 2940 2944 2994 3001 3050 3088", "structure_Å": "Al1 0.00 0.00 1.65; C2 1.76 1.80 3.06; H3 1.64 1.50 4.12; H4 2.16 2.84 3.05; H5 2.49 1.13 2.59; N6 0.47 1.74 2.34; C7 -0.49 2.59 3.08; H8 -1.48 2.57 2.63; H9 -0.14 3.64 3.11; H10 -0.57 2.24 4.13; C11 -2.38 -1.22 3.06; H12 -2.11 -0.93 4.09; H13 -2.95 -2.17 3.11; H14 -3.02 -0.44 2.64; N15 -1.16 -1.42 2.25; C16 -0.38 -2.50 2.90; H17 0.57 -2.66 2.38; H18 -0.96 -3.45 2.88; H19 -0.17 -2.25 3.95; F20 -3.06 1.32 1.63; Ni(s) -0.37 0.20 -0.89; Al(s) 0.64 2.17 0.24; Al(s) -1.55 -1.78 0.20; Al(s) 1.77 -0.62 0.08; Al(s) -2.11 1.48 0.12"}}, "notes": ["No barrier was sought between the gas and its adsorbed state."], "run_times": ["a search for a fragment's poses with the learned potential PET-MAD (110 atoms): 841 s on 16 vCPUs (AMD EPYC).", "a search for a step's saddles with the learned potential PET-MAD (110 atoms): 1,829 s on 16 vCPUs (Intel Xeon).", "rev-vdW-DF2 search for a saddle and its ends in our DFT code, with the learned potential PET-MAD choosing the steps, 2 runs (110 atoms): 912 to 1,162 s each on 16 vCPUs (AMD EPYC, Intel Xeon).", "rev-vdW-DF2 relaxation of a slab in our DFT code (90 atoms): 31 s on 16 vCPUs (AMD EPYC).", "rev-vdW-DF2 single point on a slab in our DFT code, with a search for lower electronic states, 3 runs (90 to 110 atoms): 22 to 587 s each on 16 vCPUs (AMD EPYC, Intel Xeon).", "r²SCAN+rVV10 single point on a slab in our DFT code, with a search for lower electronic states, 2 runs (90 to 110 atoms): 209 to 247 s each on 16 vCPUs (Intel Xeon).", "optB88-vdW single point on a slab in our DFT code, with a search for lower electronic states, 2 runs (90 to 110 atoms): 54 to 123 s each on 16 vCPUs (AMD EPYC, Intel Xeon).", "RPBE single point on a slab in our DFT code, with a search for lower electronic states, 2 runs (90 to 110 atoms): 82 to 205 s each on 16 vCPUs (Intel Xeon).", "searches for saddles and their ends with a learned potential, and not DFT (110 atoms): 17 s on one shared H100.", "rev-vdW-DF2 force constants of an adsorbate by finite differences in our DFT code, 4 runs (110 atoms): 654 to 1,400 s each on 16 vCPUs (Intel Xeon)."]}